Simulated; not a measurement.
{"formula": "BaSrZn2Ge2", "space_group": "P-3m1", "property": "orbital make-up of the electronic states", "method": {"name": "r²SCAN, with Löwdin's projections of the states", "program": "our DFT code", "known_error": "In our tests on 61 crystals, our DFT code and VASP agreed within 0.05 eV on a centre and 1 point on a share nine times in ten, but another choice of orbitals often changes a share by 10 to 60% of itself, and typically moves a centre by 0.1 eV, or by 0.3 for an early metal's d and 0.7 for a metal's p."}, "notes": ["Our DFT code projects the states on free atoms' orbitals, made orthogonal by Löwdin's method, and our own script averages over energy, so counts and shares are approximate.", "A shell's centre is the mean energy of the middle 80% of its filled states, over all its element's atoms, and its marks are the means around their 10% and 90% points. Its count includes its share of the bonds, so a formally empty shell has one too.", "In our tests against measurement (in arXiv:1505.05245 and arXiv:2007.11150), r²SCAN put the d states of Zn and Cd 1.6 to 3.2 eV too high.", "Energies are from the Fermi level, and states are counted down to −17 eV. A shell may have gaps between its marks, so its centre is a mean and needn't be a level. Weight in a distant band can pull a mark far out, and the centre too.", "Densities of states are of both spins, and are converged to about 5%, except beside narrow peaks and in dips. Those at the Fermi level are averaged over about 0.1 eV, so beside a steep edge they take in its tail.", "The rest of the states lies in shells that aren't named, such as most elements' outer s, or in no orbital, as between the atoms. Most metals' empty p shells aren't projected on, so their neighbours' counts and shares take in part of that weight.", "The empty d shells of Ba and Sr are projected on for the shares, and not for the counts.", "The d shells of Ba and Sr are wide enough to take in part of the neighbours' states, so their weight at the Fermi level can be too high.", "These states are calculated without spin–orbit coupling, which would split Ba 5p."], "structure": {"cell": {"a": 4.38, "c": 9.38}, "sites": [["Ba", "1a", 0, 0, 0], ["Sr", "1b", 0, 0, 0.5], ["Zn", "2d", "1/3", "2/3", 0.2637], ["Ge", "2d", "1/3", "2/3", 0.7394]], "relaxed_in": "r²SCAN", "starting_structure": "a calculated one from the Open Quantum Materials Database"}, "values": {"filled_shells": {"Ba 5p": {"electrons_per_atom": 6.0, "centre_eV": -13.85, "lower_mark_eV": -14.1, "upper_mark_eV": -13.5}, "Zn 3d": {"electrons_per_atom": 10.0, "centre_eV": -7.49, "lower_mark_eV": -7.7, "upper_mark_eV": -7.2}, "Ge 4s": {"electrons_per_atom": 1.7, "centre_eV": -8.26, "lower_mark_eV": -9.3, "upper_mark_eV": -4.4}, "Ge 4p": {"electrons_per_atom": 4.2, "centre_eV": -1.92, "lower_mark_eV": -4.9, "upper_mark_eV": -0.7}}, "states_at_the_fermi_level_per_eV_per_atom": 0.18, "mean_states_per_eV_per_atom_in_ranges_from_the_fermi_level": {"−1.5 to 0 eV": 0.56, "−0.3 to 0 eV": 0.12, "0 to 0.3 eV": 0.25, "0 to 1.5 eV": 0.39}, "shares_at_the_fermi_level_percent": {"Ba 5d": 42, "Ge 4p": 27, "Sr 4d": 15, "Zn 3d": 1, "the rest": 15}, "states_at_the_fermi_level_per_eV_per_atom_of_its_element": {"Ba 5d": 0.44, "Sr 4d": 0.16, "Zn 3d": 0.005, "Ge 4s": 0.002, "Ge 4p": 0.14}}, "ground_state": {"method": "r²SCAN", "program": "our DFT code", "energy_above_hull_meV_per_atom": 0, "magnetic_order": "none"}, "notes_on_the_results": {"notes": ["Within 1.5 eV of the Fermi level the density of states, per eV and atom and averaged over about 0.1 eV, is highest (1.11) at −0.90 eV. It stays above half of that from −1.53 to −0.68 eV, which reaches beyond those 1.5 eV. Within 1.5 eV of the Fermi level it is lowest (0.11) at −0.15 eV."]}, "run_times": {"this_property": ["Our DFT code, r²SCAN single point with density of states, 2 runs (6 atoms, 324 k-points, 2,023-point k-mesh for the density of states): 10 to 13 s each on 16 vCPUs (AMD EPYC).", "Of these, the runs added for the analysis of the shells (methods run: r²SCAN) used 2.7 vCPU-minutes.", "Of these, the runs added for the analysis of the Fermi level (methods run: r²SCAN) used 3.5 vCPU-minutes.", "A calculation may also rest on runs that weren't added for it."]}}